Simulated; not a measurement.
{"formula": "KUO2S", "space_group": "P4mm", "property": "magnetic ground state among collinear orders", "method": {"name": "r²SCAN", "program": "dft", "known_error": "On compounds of Ce, Yb and the actinides in our tests, it told rightly whether a magnet has a net moment or is an antiferromagnet in 29 of 41, and gave moments to 30 of 43 that have no magnetic order. Its competing phases and elements may have used any of our builds. Put on one zero, their energies agreed within 0.13 meV per atom in nine of ten, but about one magnetic run in fifty ended in another state."}, "notes": ["The moments are spins alone, and a site's is that within a sphere whose radius is about 0.4 of its atom's shortest bond.", "The values with spin–orbit coupling rest on a further run, with no atom moved and the spins started along c. All the others leave it out. A small change in an actinide's spin doesn't show that the coupling matters little.", "A partly filled 5f shell has several states in r²SCAN, and a calculation can end in one that is up to 0.1 eV per atom above the lowest, with another gap and another ranking of the magnetic orders.", "The moments on uranium are the spins alone, without the orbital moment, which opposes the spin and is usually as large or larger. The real moments on uranium, and their order, may be quite different, or they may vanish.", "r²SCAN puts the filled 5f levels of uranium too high and the empty ones too low, so the real gap may be much wider than r²SCAN's, as it was by 1.5 to 2 eV in our tests of three dioxides.", "With spin–orbit coupling a gap in r²SCAN is usually too narrow, so it needn't be nearer the real one than the gap without."], "caution": "Some of these results are doubtful; see the notes after them.", "values": {"magnetic_order": "antiferromagnetic", "kind_of_order_is_decided_in_this_method": true, "net_moment_μB_per_formula_unit": 0.0, "site_moments_μB": {"U": [0.95, -0.95]}, "with_spin_orbit": {"sizes_of_spin_moments_μB": {"U": 0.87}}, "without_it_on_the_same_k_points": {"sizes_of_spin_moments_μB": {"U": 0.95}}, "list_of_orders": [{"order": "the ground state's order (spins opposed in all of the U–U pairs at 4.26 Å and all at 5.40 Å)", "energy_meV_per_magnetic_atom": -17.2}, {"order": "spins opposed in half of the U–U pairs at 4.26 Å and all at 5.40 Å", "energy_meV_per_magnetic_atom": -11.5}, {"order": "spins opposed in all of the U–U pairs at 4.26 Å and none at 5.40 Å", "energy_meV_per_magnetic_atom": -11.2}, {"order": "spins opposed in none of the U–U pairs at 4.26 Å and all at 5.40 Å", "energy_meV_per_magnetic_atom": -5.9}, {"order": "parallel spins", "energy_meV_per_magnetic_atom": 0}]}, "structure": {"cell": {"a": 4.259, "c": 5.401}, "sites": [["K", "1a", 0, 0, 0], ["U", "1b", 0.5, 0.5, 0.4247], ["O", "2c", 0.5, 0, 0.4053], ["S", "1b", 0.5, 0.5, 0.9191]], "relaxed_in": "r²SCAN", "starting_structure": "a calculated one from the Alexandria database"}, "ground_state": {"method": "r²SCAN", "program": "dft", "energy_above_hull_meV_per_atom": 38}, "notes_on_the_results": {"notes": ["By their coarse meshes of k-points, the list's energies can be several meV off.", "Spins are opposed in all of the U–U pairs at 4.26 Å and in all at 5.40 Å. The spins form alternating (111) layers, 2.6 Å apart. The pairs that O or S bridges at over 140° are U–O–U at 4.26 Å (174°), all opposed; and U–S–U at 5.40 Å (180°), all opposed.", "This is the lowest state found from seven collinear starts. The list's distances and energies, per U, are from rougher runs with fewer k-points, on the structure relaxed from parallel spins. With the full k-points, and relaxed only where that promised a gain, this state lies 16.8 meV per U below parallel spins. Relaxing this order promised next to no gain, so its structure is the one to which the parallel start relaxed. The list leaves out further states, from −5.6 up."]}}